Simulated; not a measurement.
{"formula": "IrCuAl2", "space_group": "Cmme", "property": "Seebeck coefficient against doping and temperature", "of": {"carriers": "holes"}, "method": {"name": "Boltzmann equation at a constant relaxation time, on HSE06's bands with spin–orbit coupling, as our own script fitted them to its levels and r²SCAN's", "program": "The DFT code and BoltzTraP2 26.3.1", "known_error": "In our tests on five undoped semimetals at 300 K, it had the wrong sign in two, and missed the measured coefficients by 8 to 79 μV/K, while it gave another, Fe₂VAl, a false gap of about 1 eV. In later tests with the DFT code on ScAs and WSi₂, whose bands overlap by over 1 eV, it had the right signs, and missed their small coefficients by up to 7 μV/K. Our only test on a doped crystal whose bands overlap by over 0.1 eV in r²SCAN was Cu₃SbSe₄, which is really a semiconductor, and there it missed measured coefficients by up to 370 μV/K."}, "notes": ["Each mass is that of one parabolic band with as many holes and the same conductivity or Seebeck coefficient. Those are of the holes alone, and count the undoped crystal's own among them.", "The values without an axis are for grains of all orientations side by side.", "While one sign of carrier conducts, the coefficient depends on how the relaxation time changes with energy, and not on its length. The second set of values has scattering in proportion to the density of states, which in doped crystals missed measurements by more, nearly always falling short, and sometimes had the wrong sign. Among undoped semimetals it had the measured sign in CoSi, NbP, NbAs, TaAs and ScAs, but on r²SCAN's bands not in Fe₂VAl.", "Doping only moves the Fermi level in the static crystal's bands, which is crude at 10²¹ per cm³. Phonon drag and polarons are left out, and whether the crystal can be so doped or so heated isn't calculated."], "caution": "Some of these results are doubtful; see the notes after them.", "values": {"seebeck_coefficient_microvolt_per_K": null}, "structure": {"cell": {"a": 5.071, "b": 8.055, "c": 5.204}, "sites": [["Ir", "4g", 0, 0.25, 0.3195], ["Cu", "4a", 0.25, 0, 0], ["Al", "4b", 0.25, 0, 0.5], ["Al", "4g", 0, 0.25, 0.8279]], "relaxed_in": "r²SCAN", "starting_structure": "a calculated one from the Materials Project"}, "ground_state": {"method": "r²SCAN", "program": "dft", "energy_above_hull_meV_per_atom": 0, "magnetic_order": "none"}, "notes_on_the_results": {"notes": ["The fit to HSE06's levels misses by more than our check allows. The interpolation misses further points by about 12 meV, which is more than our check allows. So the figures are only a guide, and aren't counted as this crystal's values.", "The bands are r²SCAN's, corrected by a fit to HSE06's own levels at 100 k-points. Near the edges the fit misses a point that is left out of it by about 108 meV, on average.", "The bands have an overlap of 1.29 eV, against an overlap of 1.10 eV in r²SCAN with spin–orbit coupling. A narrow gap or an overlap can change much with the method, and these results with it. HSE06 was made self-consistent on a thin k-mesh, which can widen a narrow gap by about 0.05 eV.", "Within 0.3 eV of their top, the valence bands have maxima at the zone-boundary point k = (0, 0, 0.5) (one valley). Here k is in the reciprocal axes of the conventional cell. Valleys with a barrier of under 15 meV between them count as one.", "BoltzTraP2 interpolated the bands from 726 k-points that symmetry leaves distinct, and misses further points in and around the overlap by about 12 meV.", "If the real crystal has a gap, even HSE06 may leave it too narrow or closed, since the structure was relaxed without one, which can move the bonds that set it.", "The undoped crystal's own electrons and holes change the coefficient by 10 μV/K or more up to 10²⁰ per cm³ at 300 K, up to 10²⁰ at 600 K and up to 10²⁰ at 900 K, and the second set's often at heavier doping and lower temperature too. Those values, of which some even have their sign reversed, hang on the overlap, and on giving electrons and holes the same relaxation time.", "The undoped values hang on the overlap, and the coefficient above all on the assumption that electrons and holes have the same relaxation time. At 300, 600 and 900 K the two sets disagree even in its sign, so the bands alone don't settle it.", "The highest power factor is sought among the dopings of 10¹⁷ to 10²¹ per cm³ that give the coefficient the carriers' own sign, and leave the Fermi level within 0.5 eV of the overlap. At 600 and 900 K it is still rising at one of those limits. At 300, 600 and 900 K its coefficient is under 100 μV/K in size, so the carriers' own conduction of heat would leave a poor thermoelectric."]}, "run_times": {"this_property": ["r²SCAN+SOC single point with band energies, 10 runs (8 atoms, 480 k-points): from 15 s (bands at 76 k-points) to 25 s (bands at 15 k-points) on 16 vCPUs, summing to 3.4 min.", "Gaussian-process model of a hybrid's correction to the bands, 5 runs: 1 to 2 s each on 4 vCPUs (Intel Xeon), summing to 8 s.", "HSE06+SOC single point with band energies, 4 runs (8 atoms, 36 k-points, light settings): from 3.5 min (bands at 20 k-points) to 5.0 min (bands at 28 k-points) on 16 vCPUs (AMD EPYC), summing to 18 min.", "BoltzTraP2, band interpolation and Boltzmann transport (8 atoms, 8 bands, 726 irreducible k-points): 39 s on 4 vCPUs (Intel Xeon).", "BoltzTraP2, band interpolation and search for valleys (8 atoms, 8 bands, 726 irreducible k-points): 31 s on 4 vCPUs (Intel Xeon).", "Together these used 5.7 vCPU-hours."]}}